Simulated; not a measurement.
{"material": "amorphous Sb₁₆Ga₁₁Te₅₆.₂Se₁₆.₈", "family": "chalcogenide glasses", "design": {"Ge": 0, "As": 0, "Sb": 16, "Si": 0, "Ga": 11, "chalcogens": {"Te": 77, "Se": 23}}, "nominal_atomic_percent": {"Sb": 16, "Ga": 11, "Te": 56.21, "Se": 16.79}, "method": "One small cell of this glass, which a learned potential quenched from the melt. r²SCAN-D3 in the DFT code relaxed the atoms without spin, in a cell whose volume the potential had set, and HSE06 was run on the result. A gap lies between a cell's highest filled and lowest empty levels at Γ. The gap without tail states leaves about four orbitals per hundred atoms out of each band. The formation energy is from the elements' crystals, with no correction. The quench is many orders of magnitude faster than any real melt's, and the glass has no hydrogen or pores, so a deposited film may be denser or lighter. This composition may crystallise or unmix when it is really melted. In tests r²SCAN-D3 lowered the potential's resting cells by 20 to 75 meV/atom, so the potential's structures are approximate. No glass with Sb and without Ge was compared with measurements. In such selenides this potential has given Sb four Se at 2.72 Å, where measured Ge–Ga–Sb–Se glasses have three at 2.58 Å, so this network may be its artefact.", "check_against_measurements": "None of these values has been checked against measurements.", "atoms_in_the_cell": {"Ga": 9, "Sb": 13, "Se": 13, "Te": 45}, "shows_crystalline_order": false, "formation_energy_ev_per_atom": -0.124, "r2scan_gap_ev": 0.229, "r2scan_gap_without_tail_states_ev": 1.086, "hse06_gap_ev": 0.336, "hse06_gap_without_tail_states_ev": 1.417, "relaxation": {"converged": true, "steps": 17, "energy_change_ev": -2.336, "largest_force_left_ev_per_angstrom": 0.052}, "structure_from_the_learned_potential": {"cubic_cell_side_angstrom": 13.858, "positions_angstrom": {"Ga": [[6.227, 13.052, 5.947], [9.533, 9.832, 9.774], [3.987, 13.047, 8.751], [11.531, 10.576, 3.934], [11.977, 12.864, 10.746], [2.907, 0.881, 5.748], [4.176, 12.707, 2.904], [9.847, 9.286, 6.298], [11.03, 2.67, 10.563]], "Sb": [[10.973, 4.369, 3.507], [10.876, 7.864, 12.76], [1.285, 3.32, 12.267], [8.033, 5.39, 11.346], [5.889, 2.735, 8.906], [2.526, 2.07, 2.138], [13.684, 7.773, 5.227], [1.19, 10.041, 1.799], [4.556, 1.465, 12.883], [10.759, 13.244, 6.828], [4.32, 7.608, 3.084], [11.041, 5.986, 8.259], [2.437, 5.031, 5.996]], "Se": [[1.363, 2.687, 6.116], [2.022, 13.725, 3.618], [0.918, 5.743, 3.986], [2.49, 12.753, 6.964], [9.794, 12.214, 9.984], [9.085, 10.278, 4.112], [8.595, 2.409, 0.716], [10.571, 7.017, 5.903], [9.336, 1.742, 9.171], [10.559, 4.831, 11.575], [8.143, 9.565, 7.856], [5.104, 11.402, 4.657], [6.287, 12.694, 8.319]], "Te": [[1.752, 0.604, 13.697], [8.202, 5.676, 8.516], [5.386, 1.69, 5.648], [9.729, 6.716, 1.504], [6.482, 12.762, 11.812], [3.706, 4.165, 13.541], [8.639, 12.86, 4.723], [7.303, 5.432, 0.844], [5.278, 1.122, 2.019], [3.813, 11.053, 0.928], [11.829, 1.022, 12.49], [4.049, 4.894, 9.192], [6.618, 5.373, 5.454], [12.448, 0.507, 4.808], [2.871, 11.527, 10.732], [13.364, 11.037, 12.052], [11.65, 3.488, 6.274], [11.233, 10.583, 13.719], [8.32, 8.738, 11.876], [0.596, 6.404, 7.837], [9.121, 2.333, 6.533], [1.903, 9.657, 4.528], [5.989, 7.908, 0.821], [4.652, 4.788, 3.51], [13.37, 2.782, 9.348], [1.569, 9.699, 9.015], [6.253, 8.072, 5.226], [12.341, 8.448, 2.63], [1.827, 7.347, 0.947], [0.405, 6.024, 11.14], [5.125, 7.492, 9.406], [7.134, 2.577, 11.547], [9.453, 0.003, 0.336], [12.859, 2.651, 2.23], [11.786, 8.496, 9.752], [3.752, 8.939, 7.457], [7.139, 12.165, 0.547], [2.284, 7.787, 12.106], [5.368, 10.238, 11.237], [12.274, 12.67, 2.622], [12.156, 10.653, 6.547], [13.342, 0.064, 8.707], [3.488, 1.543, 9.863], [13.367, 4.522, 0.248], [8.822, 2.579, 3.376]]}}, "structure_relaxed_by_dft": {"cubic_cell_side_angstrom": 13.858, "positions_angstrom": {"Ga": [[6.358, 13.223, 5.993], [9.417, 9.888, 9.752], [3.898, 12.972, 8.698], [11.509, 10.593, 3.954], [11.91, 12.903, 10.78], [2.953, 0.928, 5.712], [4.33, 12.816, 2.847], [9.605, 9.381, 6.353], [10.775, 2.769, 10.865]], "Sb": [[11.541, 4.227, 3.512], [10.717, 7.869, 12.96], [1.286, 3.488, 12.188], [7.53, 5.196, 11.542], [5.87, 2.265, 8.777], [2.558, 2.198, 2.008], [13.536, 7.733, 5.272], [1.048, 10.106, 1.911], [4.549, 1.351, 12.774], [10.934, 13.311, 6.918], [4.26, 8.034, 2.71], [10.596, 6.203, 8.221], [2.529, 5.174, 5.982]], "Se": [[1.526, 2.767, 6.348], [2.201, 0.017, 3.557], [0.667, 5.656, 4.094], [2.458, 12.774, 6.865], [9.806, 12.263, 9.838], [9.034, 10.527, 4.153], [8.91, 2.223, 0.874], [10.267, 7.106, 5.791], [9.097, 2.111, 9.253], [10.118, 4.901, 11.849], [7.904, 9.732, 7.909], [5.351, 11.574, 4.629], [6.316, 13.149, 8.43]], "Te": [[1.612, 0.746, 13.643], [7.717, 5.741, 8.518], [5.445, 1.849, 5.588], [9.623, 6.922, 1.66], [6.904, 12.441, 12.304], [3.889, 4.077, 13.364], [8.836, 13.071, 4.782], [7.28, 5.608, 0.843], [5.321, 1.252, 1.894], [3.729, 10.968, 1.107], [11.725, 0.975, 12.555], [3.958, 4.666, 9.06], [6.569, 5.473, 5.004], [12.965, 0.234, 4.949], [3.063, 11.304, 10.512], [13.269, 10.965, 11.925], [12.251, 3.228, 6.12], [11.154, 10.646, 13.697], [8.237, 8.523, 11.756], [0.629, 6.161, 8.046], [9.623, 2.35, 6.653], [1.706, 9.759, 4.639], [5.908, 7.977, 0.42], [4.393, 5.136, 3.282], [13.065, 2.987, 9.546], [1.933, 8.531, 8.855], [6.435, 8.204, 4.923], [12.297, 8.412, 2.762], [1.794, 7.384, 1.129], [0.241, 6.34, 11.623], [5.152, 7.192, 9.016], [7.156, 2.257, 11.629], [9.514, 13.597, 0.425], [12.956, 2.315, 2.022], [11.586, 8.4, 9.635], [4.089, 8.49, 6.713], [7.285, 11.83, 1.123], [2.504, 7.808, 12.34], [5.532, 10.278, 11.222], [12.39, 12.64, 2.685], [11.993, 10.585, 6.585], [13.394, 0.318, 8.866], [3.343, 1.545, 9.78], [13.265, 4.495, 0.116], [9.004, 2.856, 3.348]]}}, "run_times": ["a learned potential's quench at 0.5 K/ps in LAMMPS, 4 melts to a run, 4 runs (399 to 400 atoms): 6,013 to 8,375 s each on 4 vCPUs (AMD EPYC).", "a learned potential's quench of 6 small cells in LAMMPS (80 atoms): 199 s on 4 vCPUs (AMD EPYC).", "r²SCAN-D3 relaxation, 6 runs (80 to 82 atoms): 185 to 886 s each on 16 vCPUs (AMD EPYC, Intel Xeon).", "r²SCAN-D3 single point, 6 runs (80 to 82 atoms): 13 to 18 s each on 16 vCPUs (AMD EPYC).", "HSE06 single point, 6 runs (80 to 82 atoms): 31 to 91 s each on 16 vCPUs (AMD EPYC, Intel Xeon)."]}